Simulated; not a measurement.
{"formula": "K2AgMnBr5", "space_group": "Cmc2_1", "property": "electric field gradients and quadrupole couplings", "method": {"name": "r²SCAN+U+rVV10 (U = 1.7 eV on Mn)", "program": "dft", "known_error": "In our tests on 74 crystals, none a known magnet or with a U, 83 quadrupole couplings lay typically 10% from the measured ones, but small ones can be far off, and in four salts with nearly degenerate d orbitals Fe's Mössbauer splittings were mostly 1.6 to 3 times too large."}, "notes": ["The gradients are for atoms at rest. Vzz is the tensor's principal value of largest size. A coupling is the size of eQVzz/h, for the isotope's tabulated quadrupole moment Q (Stone, IAEA, INDC(NDS)-0833, 2021). A site's number counts its element's sites in the structure's order.", "The gradients are those of the magnetic state, whose order, uneven filling of the orbitals or slight distortion can give a site a gradient or an asymmetry that the structure's symmetry forbids. Where it makes a site's atoms differ, the largest is given. An NQR line leaves out the hyperfine field of that order, which would split it.", "The remaining notes are on the crystal's structure and ground state.", "In our tests on five chlorides and bromides, the gap in r²SCAN with a U was up to 1.5 eV too narrow.", "r²SCAN+U+rVV10 can choose the wrong magnetic order, or give one to a crystal that really has none."], "caution": "The crystal's structure or ground state is in some doubt; see the notes after the results.", "values": {"sites": {"K1": {"Vzz_1e21_V_per_m2": 0.63, "asymmetry": 0.37, "isotope": "39K", "quadrupole_coupling_size_MHz": 0.92, "highest_NQR_line_MHz": 0.47}, "K2": {"Vzz_1e21_V_per_m2": 0.94, "asymmetry": 0.49, "isotope": "39K", "quadrupole_coupling_size_MHz": 1.37, "highest_NQR_line_MHz": 0.713}, "Ag": {"Vzz_1e21_V_per_m2": 4.32, "asymmetry": 0.6}, "Mn": {"Vzz_1e21_V_per_m2": -1.47, "asymmetry": 0.54, "isotope": "55Mn", "quadrupole_coupling_size_MHz": 11.7, "highest_NQR_line_MHz": 3.34}, "Br1": {"Vzz_1e21_V_per_m2": -17.9, "asymmetry": 0.59, "Vzz_axis": "at 89° to its shortest bond (to Mn)", "isotope": "79Br", "quadrupole_coupling_size_MHz": 134, "highest_NQR_line_MHz": 70.6}, "Br2": {"Vzz_1e21_V_per_m2": -6.93, "asymmetry": 0.22, "Vzz_axis": "at 69° to its shortest bond (to Mn)", "isotope": "79Br", "quadrupole_coupling_size_MHz": 51.8, "highest_NQR_line_MHz": 26.1}, "Br3": {"Vzz_1e21_V_per_m2": -11.3, "asymmetry": 0.56, "Vzz_axis": "at 80° to its shortest bond (to Mn)", "isotope": "79Br", "quadrupole_coupling_size_MHz": 84.5, "highest_NQR_line_MHz": 44.4}, "Br4": {"Vzz_1e21_V_per_m2": 12.8, "asymmetry": 0.18, "Vzz_axis": "towards a neighbouring Ag", "isotope": "79Br", "quadrupole_coupling_size_MHz": 95.7, "highest_NQR_line_MHz": 48.1}, "Br5": {"Vzz_1e21_V_per_m2": 12.9, "asymmetry": 0.16, "Vzz_axis": "towards a neighbouring Mn", "isotope": "79Br", "quadrupole_coupling_size_MHz": 96.0, "highest_NQR_line_MHz": 48.2}}}, "structure": {"cell": {"a": 4.338, "b": 19.233, "c": 12.499}, "sites": [["K", "4a", 0, 0.1076, 0], ["K", "4a", 0, 0.1288, 0.3737], ["Ag", "4a", 0, 0.2277, 0.7018], ["Mn", "4a", 0, 0.4072, 0.1589], ["Br", "4a", 0, 0.0373, 0.7351], ["Br", "4a", 0, 0.3144, 0.3317], ["Br", "4a", 0, 0.2939, 0.0436], ["Br", "4a", 0, 0.3645, 0.6877], ["Br", "4a", 0, 0.4794, 0.983]], "relaxed_in": "r²SCAN+U+rVV10 (U = 1.7 eV on Mn)", "starting_structure": "a calculated one from the Alexandria database"}, "ground_state": {"method": "r²SCAN+U+rVV10", "program": "dft", "energy_above_hull_meV_per_atom": 25, "magnetic_order": "antiferromagnetic"}, "notes_on_the_results": {"notes": ["By Löwdin's projections, Br1's p orbital along the axis of Vzz holds 1.94 electrons, and the two across it 1.83 each on average; Br4's p orbital along the axis of Vzz holds 1.84 electrons, and the two across it 1.94 each on average; Br5's p orbital along the axis of Vzz holds 1.83 electrons, and the two across it 1.93 each on average. These counts move charge from anions to cations, so they compare only between sites with like neighbours, and to about 0.03 electron. In our tests an imbalance of under 0.2 electron followed the gradient poorly.", "The remaining notes are on the crystal's structure and ground state.", "The crystal's relaxation moved far from the starting structure."]}, "run_times": {"this_property": ["r²SCAN+U+rVV10 single point with electric field gradients (36 atoms, 40 k-points, spin-polarised): 54 s on 16 vCPUs (AMD EPYC).", "r²SCAN+U+rVV10 single point (36 atoms, 40 k-points, spin-polarised): 3.1 min on 16 vCPUs (Intel Xeon).", "Together these used 64 vCPU-minutes."]}}